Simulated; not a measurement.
{"formula": "NiPd4Au2", "space_group": "Cmmm", "property": "electric field gradients and quadrupole couplings", "method": {"name": "r²SCAN", "program": "our DFT code", "known_error": "In our tests on 74 crystals, none a known magnet or with a U, 83 quadrupole couplings lay typically 10% from the measured ones, but small ones can be far off, and in four salts with nearly degenerate d orbitals Fe's Mössbauer splittings were mostly 1.6 to 3 times too large."}, "notes": ["The gradients are for atoms at rest. Vzz is the tensor's principal value of largest size. A coupling is the size of eQVzz/h, for the isotope's tabulated quadrupole moment Q (Stone, IAEA, INDC(NDS)-0833, 2021). A site's number counts its element's sites in the structure's order. The gradients are calculated with harder PAW data than usual, which can change the gradients at elements other than Au by about a tenth.", "Spin–orbit coupling is left out, which can move the gradients at and beside Au. In our tests it moved some heavy elements' by next to nothing, and Bi's in Bi₂Se₃ by over half.", "The gradient at Ni is less sure than the known error says. In our repeats of gradients over 0.3 × 10²¹ V/m² that passed our other checks, our DFT code's and VASP's sizes differed by over a quarter at 17 of 48 sites of Ni and 12 of 44 of Ir, against 4% of all others.", "The gradients are those of the magnetic state, whose order, uneven filling of the orbitals or slight distortion can give a site a gradient or an asymmetry that the structure's symmetry forbids. Where it makes a site's atoms differ, the largest is given. An NQR line leaves out the hyperfine field of that order, which would split it.", "The remaining notes are on the crystal's structure and ground state.", "r²SCAN can give a metal moments that are too large, or that the real one lacks, and can choose the wrong order."], "caution": "Some of these results are doubtful; see the notes after them.", "values": {"sites": {"Ni": {"Vzz_1e21_V_per_m2": 3.05, "asymmetry": 0.05, "isotope": "61Ni", "quadrupole_coupling_size_MHz": 12.0, "highest_NQR_line_MHz": 5.99}, "Pd1": {"Vzz_1e21_V_per_m2": -1.34, "asymmetry": 0.03, "isotope": "105Pd", "quadrupole_coupling_size_MHz": 21.4, "highest_NQR_line_MHz": 6.41}, "Pd2": {"Vzz_1e21_V_per_m2": 0.36, "asymmetry": 0.58, "isotope": "105Pd", "quadrupole_coupling_size_MHz": 5.79, "highest_NQR_line_MHz": 1.64}}}, "structure": {"cell": {"a": 2.79, "b": 27.7, "c": 2.772}, "sites": [["Ni", "2a", 0, 0, 0], ["Pd", "4i", 0, 0.131, 0], ["Pd", "4j", 0, 0.4404, 0.5], ["Au", "4j", 0, 0.2944, 0.5]], "relaxed_in": "r²SCAN", "starting_structure": "a calculated one from the Alexandria database"}, "ground_state": {"method": "r²SCAN", "program": "our DFT code", "energy_above_hull_meV_per_atom": 45, "magnetic_order": "antiferromagnetic", "kind_of_order_is_decided_in_this_method": false}, "notes_on_the_results": {"notes": ["At Au, a coarser mesh of k-points changes the gradient by 24%.", "By Löwdin's projections, Au's d orbitals hold 9.75 electrons, and dxy + dx²−y² − (dxz + dyz)/2 − dz² is +0.01, with z along the axis of Vzz. These counts move charge from anions to cations, so they compare only between sites with like neighbours, and to about 0.03 electron. A positive imbalance makes Vzz more positive, but uneven p orbitals, which aren't counted, often outweigh it.", "The gradient at Pd1 and Pd2 is what is left of large parts that cancel. In our repeats of gradients over 0.3 × 10²¹ V/m² that passed our other checks, our DFT code's and VASP's sizes differed by over a quarter at 3 of 36 sites of Pd and 12 of 55 of Pt.", "At Ni, Pd1 and Pd2, a coarser mesh of k-points may change the gradient by up to a quarter, or by 0.04 × 10²¹ V/m² where it is small.", "Where the asymmetry is near 1, Vzz's sign and axis say little.", "The remaining notes are on the crystal's structure and ground state.", "The magnetic order is undecided, since the lowest states are too close to rank with confidence."]}, "run_times": {"this_property": ["Our DFT code, r²SCAN single point with electric field gradients, 2 runs (14 atoms, spin-polarised, 800 eV cutoff): 2.1 min (396 k-points) and 4.8 min (912 k-points) on 16 vCPUs (AMD EPYC).", "Our DFT code, r²SCAN single point (14 atoms, 396 k-points, spin-polarised): 48 s on 16 vCPUs (AMD EPYC).", "Together these used 2.1 vCPU-hours."]}}